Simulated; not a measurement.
{"subject": "Diffusion of one W adatom on bare TiC(100)", "series": ["Adatoms on bare TiC(100), in which the adatom changes", "W adatoms on bare faces of compounds and semiconductors, in which the substrate changes"], "substrate": "The cell has Ti₃₆C₃₆ and one adatom, in 9.17 × 9.17 Å at 90°, and is 22.0 Å high. The slab was cut from the bulk crystal, with 4 atomic layers. The lowest 2 are held at the bulk's places. Its lattice constants are r²SCAN+rVV10's. The clean slab was relaxed in each semilocal method, also from one random shake, which found nothing lower by over 0.02 eV.", "method": {"r²SCAN+rVV10": "Plane-wave PAW in the DFT code, with a cutoff of 450 eV (the middle of a smooth one), 4 × 4 k-points shifted off Γ, Gaussian smearing of 0.15 eV extrapolated to zero, and a dipole correction. Sites and saddles were run without spin, unless a test of each found a lower magnetic state. Each site and saddle is converged to 0.03 eV/Å on DFT's own forces, and each saddle's DFT curvature along its path is negative or nearly zero, unless a doubt says otherwise. Forces had an SCF tolerance of 1e-6 eV an atom, which is looser than the default. Each energy had the default, and the program's search for lower electronic states.", "rev-vdW-DF2": "Converged in the same way in the same cell, with a cutoff of 420 eV. Its points began at r²SCAN+rVV10's, and it had no search of its own for other sites or paths.", "RPBE": "Converged in the same way in the same cell, with a cutoff of 420 eV. Its points began at r²SCAN+rVV10's, and it had no search of its own for other sites or paths.", "search": "The learned potential PET-MAD-S v1.6.0, corrected to this case's 19 r²SCAN+rVV10 points, proposed the structures. From 6 unlike places it found 2 sites and traced 2 paths between sites. Exchange with the surface's atoms isn't covered. Every energy here is DFT's, but which sites a saddle joins, and the stability of each point in other directions, rest on that corrected potential.", "left_out": "The energies have no zero-point or thermal part, and no spin–orbit coupling. The cell is neutral, and the surface has no defects but those named."}, "known_errors": ["Against 87 measured barriers on flat faces, mostly of metals, r²SCAN+rVV10's median error is 26% (0.08 eV), more often too high than too low, which misses our mark of 20%. Between cases that share an adatom or a substrate and differ by over 0.1 eV, it has the right order in 169 of 186 pairs, with a mean error of 47% of the mean difference. The measurements have errors too, and those of different laboratories sometimes differ severalfold. Only 9 of them aren't on metals (Ge(001), Si(001), TiO2(110), graphene), and there the median error is 31% (0.09 eV), or 26% in PBEsol.", "Against 26 measured adsorption energies of metal atoms, nearly all on metals, r²SCAN+rVV10's median error is 26% (0.53 eV; always guessing the measured median gives 15%), and it binds too strongly in 21. That misses our mark of 10%.", "A harder search from other starts, begun on another potential, was made for 19 random cases of this sort (4 slower ones, on the less symmetric faces above all, had not ended, and may do worse). It changed 1 of 18 barriers by over 0.03 eV (+0.12 eV), and 3 more had a value in only one of the searches. Rearranged structures are only met by chance, and it met one over 0.1 eV below the usual search's lowest in 4 of those cases. In one its lowest site was 0.1 eV (3%) lower.", "Thicker or wider slabs of this sort weren't tried with an adatom."], "meanings": "An adsorption energy is from the clean slab and the free atom, and is negative where the atom binds. A barrier for hopping is the highest saddle on the lowest route that was found from the adatom's lowest site to a copy of it, less that site's energy. A structure counts as rearranged, and not as a site, if an atom of the slab has left its place, or if the adatom lies over 2 Å below where it would touch the slab from above (by covalent radii).", "energies_eV": {"barrier for hopping, in the easiest direction": {"r²SCAN+rVV10": 1.272, "rev-vdW-DF2": 1.206, "RPBE": 1.298}, "adsorption energy": {"r²SCAN+rVV10": -4.917, "rev-vdW-DF2": -5.611, "RPBE": -4.525}}, "agreement_between_methods": ["The barrier for hopping spans 0.092 eV among these 3 methods, or 7% of their mean size.", "The adsorption energy spans 1.086 eV among these 3 methods, or 22% of their mean size.", "They agree on the sign of each energy that more than one of them gives."], "rates_per_second": {"about": "At 25, 100, 250 and 400 °C, for crossing one copy of that saddle from the site that its barrier counts from, by transition-state theory with no tunnelling or recrossing. Every method takes r²SCAN+rVV10's prefactors, which treat the adatom alone, on a held slab, as a quantum harmonic oscillator. The prefactors haven't been checked against measurements, and an error of 0.1 eV in a barrier changes a rate 49-fold at 25 °C and 5.6-fold at 400 °C.", "hopping, in the easiest direction": {"prefactor": "7.6e12, 7.6e12, 7.5e12, 7.5e12 (from vibrations of 3.6, 4.6 and 6.8 THz at the site, and 2.1 and 7.1 THz across the saddle)", "r²SCAN+rVV10": "2.4e-9, 5.0e-5, 4.2e0, 2.2e3", "rev-vdW-DF2": "3.1e-8, 3.9e-4, 1.8e1, 7.0e3", "RPBE": "8.8e-10, 2.2e-5, 2.3e0, 1.4e3", "fastest_over_slowest": "36, 17, 7.7, 4.9"}}, "routes_in_r²SCAN+rVV10": {"barrier for hopping, in the easiest direction": "Routes of this height span the whole plane. On the corrected potential one of them has 2 moves, of 1.5 and 1.5 Å, and advances by (0.0, 3.1) Å."}, "sites_and_saddles_in_r²SCAN+rVV10": {"lowest site": {"nearest_neighbours_A": "2 C at 1.93, 2 Ti at 2.47", "height_over_the_clean_slab's_outermost_atom_A": 1.61, "most_displaced_atom_of_the_slab": "C, by 0.36 Å", "adatom's_Bader_charge_e": 0.62, "adatom's_Hirshfeld_moment_muB": 0.0, "change_in_the_work_function_eV": -0.87, "atoms_around_the_adatom_A": "W 0.00 0.00 0.00; C -1.46 0.00 -1.26; C 1.46 0.00 -1.26; Ti 0.00 1.74 -1.75; Ti 0.00 -1.74 -1.75; C 1.54 3.10 -1.62; C 1.54 -3.10 -1.62; C -1.54 3.10 -1.62; C -1.54 -3.10 -1.62; Ti 3.08 1.57 -1.68; Ti 3.08 -1.57 -1.68; Ti -3.08 1.57 -1.68; Ti -3.08 -1.57 -1.68; C 0.00 1.51 -3.80; C 0.00 -1.51 -3.80; Ti 1.52 0.00 -3.84; Ti -1.52 0.00 -3.84"}, "saddle of the hop": {"energy_over_the_lowest_site_eV": 1.272, "nearest_neighbours_A": "1 C at 1.79, 2 Ti at 2.67", "height_over_the_clean_slab's_outermost_atom_A": 1.7, "most_displaced_atom_of_the_slab": "Ti, by 0.13 Å", "adatom's_Bader_charge_e": 0.22, "adatom's_Hirshfeld_moment_muB": 0.0, "change_in_the_work_function_eV": -0.86, "adatom's_rough_share_of_the_motion_along_the_path": 0.86, "atoms_around_the_adatom_A": "W 0.00 0.00 0.00; C 0.00 -0.52 -1.71; Ti 1.63 1.13 -1.79; Ti -1.63 1.13 -1.79; C 0.00 2.59 -1.63; Ti 1.59 -2.06 -1.79; Ti -1.59 -2.06 -1.79; C 3.09 -0.47 -1.71; C -3.09 -0.47 -1.71; C 0.00 -3.55 -1.70; Ti 0.00 -0.48 -3.94"}, "other site 1": {"energy_over_the_lowest_site_eV": 1.221, "nearest_neighbours_A": "1 C at 1.78, 4 Ti at 2.88", "height_over_the_clean_slab's_outermost_atom_A": 1.71, "most_displaced_atom_of_the_slab": "Ti, by 0.10 Å", "adatom's_Bader_charge_e": 0.14, "adatom's_Hirshfeld_moment_muB": 0.0, "change_in_the_work_function_eV": -0.92, "atoms_around_the_adatom_A": "W 0.00 0.00 0.00; C 0.00 0.00 -1.78; Ti -1.60 -1.60 -1.78; Ti -1.60 1.60 -1.78; Ti 1.60 -1.60 -1.78; Ti 1.60 1.60 -1.78; C -3.09 0.00 -1.70; C 0.00 -3.09 -1.70; C 0.00 3.09 -1.70; C 3.09 0.00 -1.70; Ti 0.00 0.00 -3.95"}}, "clean_surface": {"work_function_eV": {"r²SCAN+rVV10": 4.51, "rev-vdW-DF2": 4.66, "RPBE": 4.27}, "top_layer's_d_band_centre_from_the_Fermi_level_eV": {"r²SCAN+rVV10": {"Ti": 1.91}}}, "free_atom": {"moment_muB": {"r²SCAN+rVV10": 6.0, "rev-vdW-DF2": 6.0, "RPBE": 6.0}, "note": "Each is that method's lowest state, while the real atom has 4 unpaired electrons (by ASE's table)."}, "run_times": ["r²SCAN+rVV10 relaxation of a clean slab (72 atoms): 227 s on 16 vCPUs (AMD EPYC).", "search for sites and paths on the learned potential PET-MAD-S v1.6.0 (73 atoms): 117 s on 8 vCPUs (AMD EPYC).", "r²SCAN+rVV10 single points that steer the search in the DFT code, 4 runs (73 atoms): 71 to 404 s each on 16 vCPUs (AMD EPYC 9755, Intel Xeon).", "search for sites and paths on the learned potential PET-MAD-S v1.6.0, corrected to the DFT points so far, 4 runs (73 atoms): 123 to 226 s each on 8 vCPUs (AMD EPYC, Intel Xeon).", "r²SCAN+rVV10 points that settle a minimum, and its search for lower states, in the DFT code, 2 runs (73 atoms): 337 to 1,822 s each on 16 vCPUs (AMD EPYC, Intel Xeon).", "r²SCAN+rVV10 points that settle a saddle, and its search for lower states, in the DFT code (73 atoms): 2,104 s on 16 vCPUs (Intel Xeon).", "r²SCAN+rVV10 single point of a clean slab, with the search for lower states, in the DFT code (72 atoms): 916 s on 16 vCPUs (Intel Xeon).", "r²SCAN+rVV10 states of a free atom in the DFT code (1 atoms): 31 s on 8 vCPUs (AMD EPYC).", "r²SCAN+rVV10 single points for the adatom's vibrations in the DFT code, 2 runs (73 atoms): 334 to 1,026 s each on 16 vCPUs (AMD EPYC 9755).", "rev-vdW-DF2 relaxation of a clean slab, 2 runs (72 atoms): 14 to 147 s each on 16 vCPUs (AMD EPYC).", "rev-vdW-DF2 single point of a clean slab, with the search for lower states, in the DFT code (72 atoms): 226 s on 16 vCPUs (Intel Xeon).", "rev-vdW-DF2 states of a free atom in the DFT code (1 atoms): 30 s on 8 vCPUs (AMD EPYC).", "rev-vdW-DF2 points that settle a minimum, and its search for lower states, in the DFT code (73 atoms): 216 s on 16 vCPUs (Intel Xeon).", "rev-vdW-DF2 points that settle a saddle, and its search for lower states, in the DFT code (73 atoms): 248 s on 16 vCPUs (Intel Xeon).", "RPBE relaxation of a clean slab, 2 runs (72 atoms): 15 to 129 s each on 16 vCPUs (AMD EPYC).", "RPBE single point of a clean slab, with the search for lower states, in the DFT code (72 atoms): 181 s on 16 vCPUs (Intel Xeon).", "RPBE states of a free atom in the DFT code (1 atoms): 13 s on 8 vCPUs (AMD EPYC).", "RPBE points that settle a minimum, and its search for lower states, in the DFT code (73 atoms): 238 s on 16 vCPUs (Intel Xeon).", "RPBE points that settle a saddle, and its search for lower states, in the DFT code (73 atoms): 276 s on 16 vCPUs (Intel Xeon)."]}